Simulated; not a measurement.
{"formula": "C6H22N4O16P4Zn4", "space_group": "P-1", "property": "band gap under pressure", "method": {"name": "r²SCAN+rVV10, from cells of slightly less and more volume with the shape and atoms relaxed, at 0 K", "program": "dft", "known_error": "In our tests of r²SCAN on nine mostly stiff crystals without moments, the gap's dE/d ln V was on average 1.0 eV from the measured one and its dE/dP 7 meV per GPa, though a soft crystal's error per GPa can be many times that."}, "notes": ["The remaining notes are on the crystal's structure and ground state.", "The gap in r²SCAN+rVV10 is typically 20 to 30% too narrow, by our tests."], "structure": {"cell": {"a": 8.19, "b": 8.155, "c": 8.943, "alpha": 111.03, "beta": 109.14, "gamma": 104.06}, "sites": [["N", "2i", 0.0409, 0.396, 0.2976], ["N", "2i", 0.2917, 0.78, 0.0882], ["H", "2i", 0.0152, 0.8953, 0.7987], ["H", "2i", 0.0412, 0.203, 0.0682], ["H", "2i", -0.0138, 0.5044, 0.7429], ["H", "2i", 0.0578, 0.3366, 0.5077], ["H", "2i", 0.1721, 0.6915, 0.6299], ["H", "2i", 0.1866, 0.4462, 0.3583], ["H", "2i", 0.1894, 0.7451, 0.1285], ["H", "2i", 0.3057, 0.6571, 0.0165], ["H", "2i", 0.2955, 0.0298, 0.0693], ["H", "2i", 0.3319, 0.8667, 0.9039], ["H", "2i", 0.4175, 0.8745, 0.2079], ["Zn", "2i", 0.208, 0.9726, 0.4663], ["Zn", "2i", 0.4815, 0.4661, 0.2203], ["C", "2i", 0.0212, 0.6021, 0.5634], ["C", "2i", 0.0405, 0.8024, 0.8573], ["C", "2i", 0.249, 0.8781, 0.9781], ["P", "2i", 0.1818, 0.2766, 0.8155], ["P", "2i", 0.4861, 0.7629, 0.5434], ["O", "2i", 0.022, 0.7271, 0.2421], ["O", "2i", 0.1678, 0.0948, 0.6714], ["O", "2i", 0.2554, 0.2797, 0.998], ["O", "2i", 0.3077, 0.4648, 0.8328], ["O", "2i", 0.2965, 0.143, 0.3758], ["O", "2i", 0.3938, 0.6512, 0.3355], ["O", "2i", 0.4121, 0.9204, 0.6001], ["O", "2i", 0.4232, 0.6239, 0.6123]], "relaxed_in": "r²SCAN+rVV10", "starting_structure": "a measured one from the Crystallography Open Database"}, "values": {"gap_slope_with_pressure_meV_per_GPa": 79.3, "gap_slope_with_log_volume_eV": -3.56, "least_direct_gap_slope_with_log_volume_eV": -3.67, "hydrostatic_bulk_modulus_GPa": 44.9}, "ground_state": {"method": "r²SCAN+rVV10", "program": "dft", "energy_above_hull_meV_per_atom": 71, "band_gap_eV": 4.95, "magnetic_order": "none"}, "notes_on_the_results": {"notes": ["With 2% less and more volume (steps of 0.02 in ln V), and the shape and atoms relaxed, the pressure changes by +0.96 and −0.83 GPa, which is a bulk modulus of 44.9 GPa. Each 1% of volume changes a by 0.45%, b by 0.35% and c by 0.38%, and the angles too.", "The r²SCAN+rVV10 gap changes by +72 meV when squeezed and by −70 meV when stretched, so dE/d ln V is −3.56 eV and dE/dP is 79.3 meV per GPa.", "The least direct gap changes by +74 meV when squeezed and by −72 meV when stretched, so its dE/d ln V is −3.67 eV and its dE/dP is 81.7 meV per GPa."]}, "run_times": {"this_property": ["r²SCAN+rVV10 relaxation in a fixed cell, 11 runs (56 atoms, 96 k-points): from 34 s (1 step) to 2.0 min (5 steps) on 16 vCPUs, summing to 14 min.", "r²SCAN+rVV10 single point with band energies, 3 runs (56 atoms, 3×3×3 k-mesh, bands at 53 k-points): 19 to 23 s each on 16 vCPUs (AMD EPYC), summing to 65 s.", "Together these used 4.1 vCPU-hours."]}}